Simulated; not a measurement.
{"material": "amorphous P₁₂Se₈₈", "nominal_atomic_percent": {"P": 12.0, "Se": 88.0}, "how_its_cells_were_made": "A learned potential (a NEP) cooled 6 melts of about 100 atoms (starting temperature 1200 K) at 0.7 K/ps, under 0.3 GPa, and another, PET-MAD, annealed them. VASP, in r²SCAN+rVV10 without spin, then relaxed each glass's atoms and volume at 0 K. The melts were cooled under a load, which was chosen to bring six trial glasses near their measured densities. So fast a quench leaves more disorder than a real glass has, and the composition may really crystallise or unmix.", "cell": "Number 5 of 6. One cell's values scatter about the glass's.", "atoms_in_the_cell": {"P": 12, "Se": 88}, "structure": {"method": "A learned potential's quench, last relaxed in r²SCAN+rVV10 by our DFT code.", "cubic_cell_side_angstrom": 14.512, "positions_angstrom": {"P": [[13.14, 4.32, 0.21], [2.5, 12.53, 4.42], [13.24, 9.35, 2.95], [5.81, 2.91, 4.48], [11.1, 12.66, 13.65], [3.53, 2.68, 1.91], [3.73, 11.78, 13.92], [4.64, 14.22, 11.8], [11.9, 7.35, 5.53], [13.69, 7.84, 0.03], [3.14, 1.13, 5.02], [9.64, 4.85, 0.87]], "Se": [[9.37, 3.5, 10.3], [12.54, 1.59, 4.16], [10.4, 5.36, 9.23], [8.13, 10.29, 11.07], [6.47, 1.03, 11.33], [13.06, 8.16, 11.48], [13.08, 14.12, 10.7], [7.51, 6.46, 7.93], [8.48, 11.1, 3.57], [8.22, 2.62, 8.46], [12.87, 13.95, 13.03], [9.46, 12.21, 10.49], [0.55, 11.81, 8.47], [2.68, 1.61, 9.2], [1.22, 2.33, 5.34], [5.22, 6.39, 7.31], [4.35, 5.44, 9.28], [7.35, 4.57, 4.69], [13.31, 9.26, 5.2], [10.79, 13.44, 1.09], [6.83, 10.02, 9.16], [11.49, 2.83, 6.98], [3.27, 4.89, 1.31], [6.12, 13.75, 4.81], [8.1, 8.71, 7.62], [11.19, 6.98, 12.37], [4.03, 10.52, 1.06], [3.55, 1.97, 14.22], [12.85, 5.5, 5.08], [11.6, 12.77, 6.69], [6.87, 1.55, 13.72], [14.5, 3.43, 1.84], [3.07, 10.82, 11.95], [4.37, 10.08, 4.73], [5.65, 12.74, 13.28], [12.48, 9.74, 8.19], [0.8, 10.61, 12.44], [9.05, 4.49, 13.25], [2.8, 13.76, 6.33], [2.17, 4.26, 6.29], [9.54, 3.82, 4.15], [2.13, 13.1, 0.34], [0.88, 4.66, 10.02], [13.61, 1.31, 2.03], [8.52, 6.61, 1.66], [9.89, 1.18, 7.65], [9.7, 7.14, 10.6], [2.07, 8.81, 7.24], [11.65, 5.71, 1.38], [4.03, 10.22, 6.99], [6.04, 0.07, 8.66], [6.3, 5.92, 1.0], [0.23, 12.3, 4.64], [3.86, 6.0, 3.31], [5.78, 2.39, 2.24], [11.39, 9.43, 1.96], [7.08, 9.38, 2.71], [7.16, 1.26, 5.36], [10.47, 10.97, 7.59], [9.9, 7.75, 4.99], [9.1, 2.1, 13.46], [13.43, 2.24, 8.12], [0.98, 9.22, 14.4], [11.98, 10.19, 11.02], [0.75, 13.38, 10.14], [12.27, 7.44, 7.81], [5.71, 7.72, 14.11], [4.55, 1.89, 7.86], [13.45, 3.4, 10.2], [7.37, 13.05, 2.91], [1.91, 5.91, 4.65], [2.48, 3.2, 10.95], [9.34, 2.89, 2.0], [9.27, 13.37, 12.52], [1.62, 0.67, 13.87], [1.3, 9.6, 9.26], [11.27, 12.66, 4.3], [11.42, 10.47, 13.46], [6.21, 7.39, 11.85], [14.47, 7.56, 2.22], [14.42, 11.3, 2.53], [12.4, 2.88, 13.41], [0.08, 5.81, 13.81], [2.66, 14.45, 3.13], [10.55, 0.36, 4.02], [6.07, 8.35, 4.52], [4.08, 7.22, 10.78], [4.62, 13.11, 9.75]]}}, "density": {"method": "The volume that VASP's r²SCAN+rVV10 gave after the learned potential's quench.", "known_error": "It was about 4% under the measured density in 32 chalcogenide glasses and films.", "g_per_cm3": 3.98}, "thermal_conductivity": {"method": "Calculated by the harmonic theory of Allen and Feldman, in r²SCAN+rVV10 without spin, by our plane-wave PAW DFT code. That relaxed the cell's atoms again at its volume, to 0.003 eV/Å, and found its force constants by perturbation theory, at 300 eV and Γ. They were interpolated to 4×4×4 wavevectors, with the long-ranged forces of the Born charges. A mode's diffusivity sums its couplings to the others by the heat flux, and we gave that sum's delta function a Gaussian's standard deviation of 0.37 meV, which is four spacings of the lower half of the modes. The modes have Bose–Einstein statistics, and the structure is frozen at every temperature. Anharmonicity, the long free paths of sound waves, any electrons' heat and a film's interfaces are left out.", "known_error": "It usually reads low, and it failed its check on changes. For about 35 chalcogenide glasses and films at room temperature, it gave a median of about 0.75 of the measured value, and 0.6 to 1.15 for eight in ten. Most bulk selenides read about 0.7, as did Ge₂Sb₂Te₅, the best-measured film, while one laboratory's films and two Te-rich glasses mostly read high. It followed the changes among bulk Ge–Ga–Se glasses, but among like tellurides it did worse than assuming none. Other temperatures are unchecked, and many such glasses soften or crystallise below 600 K.", "at_300_k_w_per_m_k": 0.132, "along_x_y_and_z_at_300_k_w_per_m_k": [0.125, 0.133, 0.137], "by_temperature_w_per_m_k": {"100 K": 0.122, "150 K": 0.128, "200 K": 0.13, "250 K": 0.131, "300 K": 0.132, "400 K": 0.132, "500 K": 0.133, "600 K": 0.133}}, "dielectric_response": {"method": "Perturbation theory in r²SCAN+rVV10 by our DFT code, on one shifted k-point, with the ions' part from the harmonic modes at Γ. One soft mode can dominate that part in a cell.", "known_error": "These weren't checked against measurements, and defect levels in a quenched cell's gap can inflate them. In 99 chalcogenide cells the electronic constant was a median 6% above that of a method in VASP, and the static one 9%. In this cell, the program warned that the k-points may be too few for this response.", "electronic_dielectric_constant": 7.6, "static_dielectric_constant": 10.2, "mean_born_charges_e": {"P": 1.96, "Se": -0.27}}, "run_times": ["r²SCAN+rVV10 relaxation, perturbation theory with a field and Allen–Feldman sums in our DFT code (100 atoms): 992 s on 16 vCPUs (AMD EPYC)."]}